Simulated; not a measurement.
{"formula": "Ba4PtAg", "space_group": "P4/mmm", "property": "Bader charges", "method": {"name": "r²SCAN, with Bader's analysis of the density", "program": "our DFT code", "known_error": "In our tests on over 100 crystals, our DFT code's and VASP's mean charges of an element differed by 0.01 e in the median, and by about 0.3 e at most, in perchlorates, where our DFT code's match a calculation with all the electrons."}, "notes": ["A Bader charge is not an oxidation state: in a salt it's usually smaller, and in an alloy it also counts how the atoms share the space.", "Our own script averages the atoms' charges, and gives any maximum of the density on a bond between two like atoms of a non-metal or metalloid to those atoms.", "Electrons between the atoms, as in an electride, count as an atom's unless the density has a maximum there.", "The values leave out spin–orbit coupling."], "values": {"mean_charges_e": {"Ba": 0.97, "Pt": -2.14, "Ag": -1.74}, "mean_basin_volumes_Å3": {"Ba": 35.6, "Pt": 48.8, "Ag": 52.0}}, "structure": {"cell": {"a": 5.541, "c": 7.916}, "sites": [["Ba", "4i", 0, 0.5, 0.236], ["Pt", "1a", 0, 0, 0], ["Ag", "1d", 0.5, 0.5, 0.5]], "relaxed_in": "r²SCAN", "starting_structure": "a calculated one from the Alexandria database"}, "ground_state": {"method": "r²SCAN", "program": "our DFT code", "energy_above_hull_meV_per_atom": 71, "magnetic_order": "none"}, "run_times": {"this_property": ["Our DFT code, r²SCAN single point with Bader charges (6 atoms, 392 k-points): 25 s on 4 vCPUs (Intel Xeon)."]}}